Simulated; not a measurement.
{"formula": "LuMnO3", "space_group": "P6_3cm", "property": "the elastic constants, and the bulk, shear and Young's moduli, in a hybrid", "method": {"name": "small strains in a hybrid, starting from the crystal as relaxed in PBE0", "program": "dft", "run_in": "PBE0", "as_run": ["The DFT code strained the relaxed crystal in PBE0. Its stresses aren't corrected for its coarse k-mesh, since we make no such correction for a magnetic insulator."], "in_general": "The crystal is strained slightly along each independent direction, in the hybrid that relaxed it and its own magnetic order. Each cell's atoms are relaxed on a coarse k-mesh, and r²SCAN's change of stress on a fine one corrects for that, except in a magnetic or correlated insulator, or where a strain nearly closes r²SCAN's gap. The moduli are Hill's means at 0 K. The DFT code relaxes the crystal and each strained cell's atoms, and gives the stresses. Our own scripts combine them and fit the constants."}, "notes": ["The DFT code strained the relaxed crystal in PBE0. Its stresses aren't corrected for its coarse k-mesh, since we make no such correction for a magnetic insulator."], "structure": {"cell": {"a": 6.038, "c": 11.349}, "sites": [["Lu", "2a", 0, 0, 0], ["Lu", "4b", "1/3", "2/3", 0.0454], ["Mn", "6c", 0.3336, 0, 0.2758], ["O", "2a", 0, 0, 0.301], ["O", "4b", "1/3", "2/3", 0.2548], ["O", "6c", 0.3051, 0, 0.112], ["O", "6c", 0.3612, 0, 0.4392]], "relaxed_in": "PBE0", "starting_structure": "a measured one from the Crystallography Open Database"}, "values": {"bulk_modulus_in_GPa": 177, "shear_modulus_in_GPa": 84, "Young's_modulus_in_GPa": 217}, "notes_on_the_results": {"notes": ["Elastic constants in GPa (atoms relaxed under strains of about 1%, x along a and y in the plane of a and b, averaged over magnetic domains): C₁₁ = 244, C₁₂ = 123, C₁₃ = 132, C₃₃ = 362, C₄₄ = 109.", "A polycrystal, by Hill's mean: bulk modulus 177 GPa, shear modulus 83.6 GPa, Young's modulus 217 GPa, Poisson's ratio 0.30."], "on_the_method": {"caveats": ["Its ground state is ferrimagnetic by opposed spins, unequal in size or number, on sites that are all alike in the starting structure."]}}, "run_times": {"this_calculation": ["PBE0 relaxation in a fixed cell for the elastic constants, 7 runs (30 atoms, 18 k-points, spin-polarised): from 2.6 min (5 steps) to 8.6 min (6 steps) on 32 vCPUs, summing to 31 min."]}}